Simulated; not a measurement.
{"formula": "Li(NH3)I", "space_group": "Cmc2_1", "property": "piezoelectric response", "method": {"name": "r²SCAN+rVV10, from the Berry phases and stresses of strained cells, the Born charges and the vibrations at Γ, at 0 K, with the response to a field in r²SCAN", "program": "dft", "known_error": "In our tests of r²SCAN on three crystals like wurtzite, d₃₃ was 2 to 20% from the measured one, and a soft crystal's coefficients, or those whose electrons' and atoms' parts largely cancel, can be much further off."}, "notes": ["The H nuclei's zero-point motion is left out, and can change the response greatly where a hydrogen bond is short or a group of atoms turns easily.", "The coefficients are the independent ones of one domain, in Voigt's notation, with x along a and y in the plane of a and b. e is for a held strain, and d for a free crystal. Both change sign in the inverted crystal.", "The values leave out spin–orbit coupling.", "The remaining notes are on the crystal's structure and ground state.", "The gap in r²SCAN+rVV10 is typically 20 to 30% too narrow, by our tests.", "With spin–orbit coupling a gap in r²SCAN+rVV10 is usually too narrow, so it needn't be nearer the real one than the gap without."], "caution": "Some of these results are doubtful; see the notes after them.", "values": {"largest_longitudinal_e_C_per_m2": null, "largest_longitudinal_d_pC_per_N": null, "largest_shear_d_pC_per_N": null, "size_of_hydrostatic_d_pC_per_N": null, "largest_longitudinal_g_mV_m_per_N": null, "largest_thickness_coupling_k2_percent": null, "largest_shear_thickness_coupling_k2_percent": null, "largest_clamped_film_e31f_C_per_m2": null, "largest_harvesting_figure_GPa": null, "e_C_per_m2": null, "d_pC_per_N": null}, "structure": {"cell": {"a": 4.523, "b": 14.207, "c": 5.894}, "sites": [["Li", "4a", 0, 0.1739, 0], ["N", "4a", 0, 0.0726, 0.235], ["H", "4a", 0, 0.1023, 0.3921], ["H", "8b", 0.179, 0.0292, 0.2305], ["I", "4a", 0, 0.3468, 0.2243]], "relaxed_in": "r²SCAN+rVV10", "starting_structure": "a calculated one from the Materials Project"}, "ground_state": {"method": "r²SCAN+rVV10", "program": "dft", "energy_above_hull_meV_per_atom": 0, "magnetic_order": "none"}, "notes_on_the_results": {"notes": ["The numbers that follow are only as calculated, and are too unsure to count as results. A small error in the forces would change the coefficients e by more than a quarter, mostly through the vibration at 82 cm⁻¹. That vibration's kinetic energy is 100% H.", "Piezoelectric stress coefficients, with x along a and y in the plane of a and b: e₁₅ = 0.02, e₂₄ = 0.01, e₃₁ = −0.12, e₃₂ = 0.05 and e₃₃ = −0.12 C/m². Strain coefficients, for a free crystal, as calculated but too unsure to count: d₁₅ = 2.6, d₂₄ = 1.1, d₃₁ = −4.2, d₃₂ = 5.6 and d₃₃ = −7.1 pC/N.", "Elastic constants, with the atoms free and no field: C₁₁ = 21.4, C₁₂ = 8.4, C₁₃ = 10.7, C₂₂ = 25.2, C₂₃ = 8.2, C₃₃ = 16.9, C₄₄ = 5.5, C₅₅ = 6.8 and C₆₆ = 4.9 GPa.", "The longitudinal e is largest in size along c, at −0.12 C/m². Of that, −0.05 comes from the electrons with the atoms held, and −0.07 from the atoms' shifts, to which the vibration at 122 cm⁻¹ (57% N, 15% H, 14% I and 13% Li, by kinetic energy) gives −0.06.", "A plate's most nearly longitudinal thickness vibration has a coupling k² of up to 2.3%, with the plate's normal along c. Along it, the stiffness against stretching is 17 GPa. A shear thickness vibration's k² is up to 2.3%, with the normal along (x, y, z) = (0.00, 0.54, 0.84). Its motion is along (x, y, z) = (0.00, 0.78, −0.63), with an e of 0.07 C/m² in size and a stiffness at zero field of 6.1 GPa.", "In a film that its substrate holds in the plane, the transverse coefficient e₃₁,f, which is the charge on its faces for a stretch in the plane, is up to 0.11 C/m² in size, with the film's normal along c. With that normal, e₃₁,f is +0.11 C/m² for a stretch along (x, y, z) = (0.00, 1.00, 0.00), against −0.04 for one across that. Of the +0.11, −0.03 comes from the electrons with the atoms held, and +0.14 from the atoms' shifts, to which the vibration at 249 cm⁻¹ (89% Li, by kinetic energy) gives +0.15. The harvesting figure e₃₁,f²/ε is up to 0.31 GPa, with the normal along c.", "The strain coefficients d are too unsure to count one by one, since together they would change by more than a quarter with C₁₁, C₂₂, … C₆₆ each 1 GPa stiffer and the vibrations stiffer by their likely error. Most of that change comes from the vibrations, the lowest of which is at 43 cm⁻¹. The largest longitudinal d is less sensitive, and is 7.1 pC/N in size, with the field along c. A plate's largest voltage coefficient g is less sensitive, and is 190 mV m/N in size, with the field along c. The largest shear coefficient is less sensitive, and is 10.0 pC/N in size, with the field along (x, y, z) = (0.00, 0.57, 0.82). The hydrostatic coefficient, which is the polarisation that an equal pressure on all sides gives, is less sensitive, and is 5.7 pC/N in size. For a field along the polar axis, in whichever sense gives the larger result, the least of the three principal strain coefficients is −5.6 pC/N.", "The lowest vibration at Γ, at 43 cm⁻¹, is too near zero to tell whether the crystal would distort.", "The remaining notes are on the crystal's structure and ground state.", "The crystal's relaxation began in space group P2_1 with 12 atoms in the primitive cell, and ended within 0.03 Å of the higher symmetry of space group Cmc2_1."]}, "run_times": {"this_property": ["r²SCAN+rVV10 finite-difference Γ-point phonons with their ground state (12 atoms, 54 k-points): 75 s on 16 vCPUs (Intel Xeon).", "r²SCAN DFPT permittivity and Born charges with their ground state (12 atoms, 54 k-points, further k-points of its own for the field's response): 9 s on 16 vCPUs (AMD EPYC).", "r²SCAN+rVV10 single point with Berry-phase polarisation, 5 runs (12 atoms, 120 k-points): 15 to 16 s each on 4 vCPUs (Intel Xeon), summing to 76 s.", "r²SCAN+rVV10 single point with Berry-phase polarisation, 4 runs (12 atoms, 120 k-points): 8 to 14 s each on 16 vCPUs (Intel Xeon), summing to 43 s.", "Together these used 39 vCPU-minutes."]}}